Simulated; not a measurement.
{"formula": "Ba8Te4Se3S", "space_group": "R-3m", "property": "lattice thermal conductivity", "of": {"temperature_K": 600}, "method": {"name": "the phonons' Boltzmann equation with three-phonon, four-phonon and isotope scattering, and wave-like tunnelling between branches, on forces from r²SCAN+rVV10", "program": "The DFT code, phono3py 4.13 and FourPhonon 1.3, with our own scripts for the force constants", "known_error": "In our test of r²SCAN near 300 K on 44 crystals that are bonded in three dimensions, it lay typically 13% above single crystals' measured values and 50% above polycrystals', and one in ten was off by a factor of 2."}, "notes": ["Te and Se are ordered here on sites with like surroundings, over which a real sample may mix them at random. The conductivity is the ordered model's. Scattering by disorder is left out, so the disordered alloy's may be several times lower, above all where it mixes unlike masses.", "The conductivity is a mean over directions, for the perfect lattice as it is at 0 K, whether or not that survives to this temperature.", "The force constants were fitted to the forces in 84 randomly displaced supercells, with Born charges found by perturbation theory with r²SCAN.", "The strongest bonds set the cubic forces' share, which says little of a loosely held atom.", "The carriers' medians are weighted by the heat that each mode carries, and that of the free path needn't be the product of the other two. These medians follow whichever modes still carry the heat, so more scattering can raise them.", "Branches are counted from the lowest at each wavevector.", "The phonons' mesh has 441 wavevectors, and a listed mode's share of the heat is that of all its equivalent wavevectors together. The modes nearest Γ also stand for the longer waves that the mesh misses, so their shares, and those of the lowest frequencies, depend on the mesh. The four-phonon rates are sampled at random, so the lifetime and share of a mode that is scattered mostly that way can be far off.", "Tunnelling between branches is in the conductivity, and is left out of the shares of the heat and of the medians.", "This cell is nearly made up of copies of a smaller one, whose branches it folds together, so tunnelling's share isn't settled. In our test, on structures that a learned potential relaxed and with its forces, practically pure MgO, Si and AlN in cells of 16 to 64 atoms got 11 to 25% less conductivity than in their own cells, and up to 22% of it counted as tunnelling, against under 1%.", "An element's sites are numbered in the order in which the structure lists them.", "Wavevectors q are in the reciprocal axes of the conventional cell.", "The values leave out spin–orbit coupling.", "The remaining notes are on the crystal's structure and ground state.", "The gap in r²SCAN+rVV10 is typically 20 to 30% too narrow, by our tests.", "With spin–orbit coupling a gap in r²SCAN+rVV10 is usually too narrow, so it needn't be nearer the real one than the gap without."], "structure": {"cell": {"a": 9.579, "c": 23.565}, "sites": [["Ba", "6c", 0, 0, 0.245], ["Ba", "18h", 0.1648, 0.8352, 0.5775], ["Te", "3a", 0, 0, 0], ["Te", "9e", 0.5, 0, 0], ["Se", "9d", 0.5, 0, 0.5], ["S", "3b", 0, 0, 0.5]], "relaxed_in": "r²SCAN+rVV10", "starting_structure": "a calculated one from the Alexandria database"}, "values": {"conductivity_W_per_m_K": 1.8, "conductivity_by_axis_W_per_m_K": {"a": 1.7, "b": 1.7, "c": 2.1}, "isotopically_pure_conductivity_W_per_m_K": 1.9, "conductivity_in_100_nm_grains_W_per_m_K": 1.5, "conductivity_by_axis_within_one_100_nm_grain_W_per_m_K": {"a": 1.4, "b": 1.4, "c": 1.6}, "frequency_below_which_heat_is_carried_in_100_nm_grains_cm-1": {"50%": 43, "90%": 82}, "percent_of_heat_by_the_lowest_three_branches_in_100_nm_grains": 53, "lattice_thermal_diffusivity_mm2_per_s": 1.7, "isochoric_heat_capacity_MJ_per_m3_K": 1.06, "heat_carriers": {"median_free_path_nm": 16, "median_speed_km_per_s": 1.6, "median_lifetime_ps": 9.5, "percent_of_heat_capacity_that_carries_half_the_heat": 2.6}, "frequency_below_which_heat_is_carried_cm-1": {"50%": 38, "90%": 80}, "percent_of_heat_by_frequency_cm-1": {"0 to 20": 17, "20 to 30": 18, "30 to 40": 19, "40 to 50": 16, "50 to 60": 9, "60 to 70": 6, "70 to 80": 7, "80 to 90": 5, "over 90": 4}, "percent_of_heat_by_branch": {"1": 29, "2": 17, "3": 15, "4": 4, "5": 4, "6": 3, "7 to 48": 27}, "modes_that_carry_the_most_heat": [{"branch": 1, "at": "q = (0, 1/7, 1/3)", "equivalent_wavevectors": 6, "frequency_cm-1": 12, "speed_km_per_s": 1.6, "lifetime_ps": 150, "percent_of_heat": 3.5}, {"branch": 2, "at": "q = (0, 1/7, 1/3)", "equivalent_wavevectors": 6, "frequency_cm-1": 12, "speed_km_per_s": 1.6, "lifetime_ps": 130, "percent_of_heat": 3.1}, {"branch": 1, "at": "q = (1/7, 1/7, 0)", "equivalent_wavevectors": 6, "frequency_cm-1": 17, "speed_km_per_s": 1.6, "lifetime_ps": 100, "percent_of_heat": 2.1}, {"branch": 3, "at": "q = (0, 0, 1/3)", "equivalent_wavevectors": 2, "frequency_cm-1": 16, "speed_km_per_s": 3.3, "lifetime_ps": 62, "percent_of_heat": 2.1}, {"branch": 3, "at": "q = (1/7, 0, 0)", "equivalent_wavevectors": 6, "frequency_cm-1": 21, "speed_km_per_s": 3.8, "lifetime_ps": 11, "percent_of_heat": 1.8}, {"branch": 3, "at": "q = (1/7, 0, 1/3)", "equivalent_wavevectors": 6, "frequency_cm-1": 26, "speed_km_per_s": 3.4, "lifetime_ps": 15, "percent_of_heat": 1.6}, {"branch": 1, "at": "q = (1/7, 0, 2/3)", "equivalent_wavevectors": 6, "frequency_cm-1": 19, "speed_km_per_s": 1.7, "lifetime_ps": 72, "percent_of_heat": 1.5}, {"branch": 1, "at": "q = (1/7, 2/7, 1/3)", "equivalent_wavevectors": 12, "frequency_cm-1": 26, "speed_km_per_s": 1.5, "lifetime_ps": 50, "percent_of_heat": 1.5}], "heat_capacity_weighted_anharmonic_linewidth_percent_of_frequency": 3.8, "that_linewidth_without_four_phonon_scattering_percent": 2.2, "cubic_forces_at_classical_thermal_displacements_percent_of_harmonic": 28, "four_phonon_percent_of_heat_carrying_phonons_scattering": 16, "tunnelling_percent_of_conductivity": null}, "ground_state": {"method": "r²SCAN+rVV10", "program": "dft", "energy_above_hull_meV_per_atom": 19, "magnetic_order": "none"}, "notes_on_the_results": {"notes": ["The conductivity would be 22% higher without four-phonon scattering, and 1% lower in the relaxation-time approximation.", "Our own correction for the longest sound waves, which phono3py's mesh samples poorly, gives 6% of the conductivity.", "The grains' walls are taken to scatter every phonon. The conductivity in grains includes 0.28 W/(m K) of tunnelling, which was calculated again with the walls' scattering added to the modes' widths. The values by axis within one grain include tunnelling.", "Tunnelling isn't calculated again for the mean values without four-phonon scattering and with one isotope of each element, but is held at 0.28 W/(m K).", "By the fitted force constants, the lowest optical mode at Γ is 47 cm⁻¹, with 53% of its kinetic energy on Ba (53% on Ba2), 34% on Te (33% on Te2) and 13% on Se; and the lowest mode of the waves that double the cell, at q = (0, 1/2, 1), is 34 cm⁻¹, with 57% of its kinetic energy on Ba (29% on Ba1 and 28% on Ba2), 29% on Te (29% on Te2) and 15% on Se. Under 40 cm⁻¹ the fit can be off by tens of cm⁻¹, and can hide a weak instability. A mode can be low because its atoms are heavy, so these shares needn't show which atom is held most loosely.", "A separate calculation of its harmonic spectrum, by frozen waves, found no imaginary mode at its own wavevectors."]}, "run_times": {"this_property": ["Drawing of randomly displaced supercells: 2 s on 4 vCPUs (AMD EPYC).", "r²SCAN+rVV10 single point, 88 runs: from 10 s (48 atoms, 4 k-points) to 66 s (80 atoms, 2×2×2 k-mesh) on 16 vCPUs, summing to 29 min.", "r²SCAN DFPT permittivity and Born charges with their ground state (16 atoms, 3×3×3 k-mesh, further k-points of its own for the field's response): 41 s on 16 vCPUs (AMD EPYC).", "phono3py and FourPhonon, phonon Boltzmann transport with three-phonon scattering and randomly sampled four-phonon processes, after a fit of force constants to given forces (16 atoms, 441 three-phonon q-points): 2.7 min on 16 vCPUs (Intel Xeon).", "Together these used 8.7 vCPU-hours."]}}